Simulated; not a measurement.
{"formula": "Sr5Te4Se", "space_group": "I4/mmm", "property": "phonon spectrum", "method": {"name": "harmonic phonons by finite displacements in r²SCAN+rVV10", "program": "The DFT code for the forces and phonopy 4.13 for the interpolation, with our own scripts for the force constants and sums", "known_error": "In our tests of r²SCAN on insulators without moments, the highest optical frequency at Γ, without any longitudinal shift, was typically 1.3% from the measured one (91 crystals) and the entropy at 298 K 1.2% (62), with nine in ten within about 6 and 4%, but one soft polar mode was 30% too low."}, "notes": ["The force constants are from frozen waves at 4 distinct wavevectors, on a superlattice that is at least 9 Å across.", "The LO–TO splitting is from Born charges and ε∞ found by perturbation theory with r²SCAN.", "The optical frequencies at Γ are without the shift of the longitudinal modes.", "On a superlattice under 10 Å across the displacements may be off by 5% or more, since it has few of the long waves on which they rest.", "The sums over the modes are given whether or not the crystal survives to each temperature, and leave out anharmonicity and thermal expansion.", "An instability between the calculated wavevectors could be missed, as could a weak one to a uniform strain.", "The Debye temperature is that of a Debye spectrum with the same mean frequency, and can lie far from the usual one, which rests on the sound waves.", "The dispersion's lines are in the reciprocal axes of the conventional cell, and run from Γ up to the wave that doubles the primitive cell. A point with * is interpolated, which is least sure for the lowest branches, and can make a real mode imaginary. At ζ = 0 the longitudinal modes have their shift for that direction. On a superlattice under 10 Å across, a low mode with * can be off by half or more, as one was in our test of HfVGe.", "Wavevectors q are in the reciprocal axes of the conventional cell.", "The values leave out spin–orbit coupling.", "The remaining notes are on the crystal's structure and ground state.", "The gap in r²SCAN+rVV10 is typically 20 to 30% too narrow, by our tests.", "With spin–orbit coupling a gap in r²SCAN+rVV10 is usually too narrow, so it needn't be nearer the real one than the gap without."], "values": {"has_imaginary_modes": false, "highest_frequency_cm-1": 186, "optical_frequencies_at_gamma_cm-1": [33, 33, 34, 34, 48, 48, 55, 55, 80, 81, 88, 91, 91, 96, 122, 123, 131, 131, 132, 132, 133, 133, 134, 134, 139, 142, 167], "highest_longitudinal_frequency_at_gamma_cm-1": 186, "frequencies_at_zone_boundary_cm-1": {"q = (0, 0, 1)": [18, 18, 19, 19, 43, 43, 43, 44, 45, 45, 55, 55, 78, 91, 91, 105, 110, 118, 126, 131, 131, 132, 132, 133, 133, 134, 134, 139, 158, 185], "q = (1/2, 1/2, 0)": [52, 52, 55, 57, 63, 65, 65, 69, 70, 72, 73, 83, 83, 92, 94, 99, 99, 111, 118, 123, 133, 136, 136, 138, 138, 139, 139, 140, 140, 145], "q = (1/2, 0, 1/2)": [59, 62, 65, 74, 80, 83, 90, 92, 93, 93, 93, 93, 103, 103, 105, 105, 106, 106, 108, 108, 111, 114, 120, 131, 132, 137, 146, 150, 153, 162]}, "dispersion_cm-1": {"(ζ, 0, 0)": {"ζ = 0": [0, 0, 0, 33, 33, 34, 34, 48, 48, 55, 55, 80, 81, 88, 91, 96, 99, 122, 123, 131, 132, 132, 133, 133, 134, 134, 139, 142, 167, 174], "ζ = 1/2*": [58, 65, 65, 72, 82, 83, 88, 93, 93, 93, 93, 94, 103, 103, 105, 105, 106, 106, 108, 108, 111, 114, 119, 130, 134, 136, 147, 150, 153, 162], "ζ = 1": [18, 18, 19, 19, 43, 43, 43, 44, 45, 45, 55, 55, 78, 91, 91, 105, 110, 118, 126, 131, 131, 132, 132, 133, 133, 134, 134, 139, 158, 185]}, "(ζ, ζ, 0)": {"ζ = 0": [0, 0, 0, 33, 33, 34, 34, 48, 48, 55, 55, 80, 81, 88, 91, 96, 99, 122, 123, 131, 132, 132, 133, 133, 134, 134, 139, 142, 167, 174], "ζ = 1/4*": [42, 43, 55, 57, 65, 66, 75, 78, 79, 85, 89, 93, 97, 97, 97, 100, 101, 106, 112, 118, 125, 128, 137, 138, 139, 139, 139, 141, 143, 156], "ζ = 1/2": [52, 52, 55, 57, 63, 65, 65, 69, 70, 72, 73, 83, 83, 92, 94, 99, 99, 111, 118, 123, 133, 136, 136, 138, 138, 139, 139, 140, 140, 145]}, "(0, 0, ζ)": {"ζ = 0": [0, 0, 0, 33, 33, 34, 34, 48, 48, 55, 55, 80, 81, 88, 91, 91, 97, 123, 131, 131, 132, 132, 133, 133, 134, 134, 137, 142, 152, 186], "ζ = 1/2*": [10, 10, 22, 27, 27, 39, 39, 47, 47, 55, 55, 63, 81, 91, 91, 96, 105, 120, 131, 131, 132, 132, 133, 133, 134, 134, 134, 139, 156, 186], "ζ = 1": [18, 18, 19, 19, 43, 43, 43, 44, 45, 45, 55, 55, 78, 91, 91, 105, 110, 118, 126, 131, 131, 132, 132, 133, 133, 134, 134, 139, 158, 185]}}, "density_of_states": {"bin_width_cm-1": 10, "percent_of_modes": [0, 0, 1, 1, 3, 7, 9, 9, 10, 11, 7, 8, 9, 14, 5, 3, 2, 0, 0]}, "mean_frequency_cm-1": 101, "mean_frequency_by_element_cm-1": {"Sr": 108, "Te": 93, "Se": 102}, "debye_temperature_of_the_mean_frequency_K": 194, "widest_gap_cm-1": 0, "zero_point_energy_meV_per_atom": 18.8, "vibrational_free_energy_meV_per_atom": {"50 K": 18, "100 K": 11, "200 K": -18, "298 K": -59, "600 K": -229, "1000 K": -514}, "vibrational_entropy_J_per_K_mol_atoms": {"50 K": 7.3, "100 K": 19.4, "200 K": 35.0, "298 K": 44.6, "600 K": 61.9, "1000 K": 74.6}, "isochoric_heat_capacity_J_per_K_mol_atoms": {"50 K": 13.2, "100 K": 20.7, "200 K": 23.8, "298 K": 24.4, "600 K": 24.8, "1000 K": 24.9}, "isochoric_specific_heat_at_298_K_J_per_g_K": 0.238, "mean_on_site_force_constant_N_per_m": {"Sr": 66, "Te": 72, "Se": 52}, "rms_displacement_along_one_axis_at_298_K_Å": {"Sr": 0.108, "Te": 0.102, "Se": 0.111}, "rms_displacement_along_one_axis_at_0_K_Å": {"Sr": 0.045, "Te": 0.04, "Se": 0.048}, "rms_displacement_by_axis_at_298_K_Å": {"Sr": {"c": 0.107, "perpendicular to c": 0.109}, "Te": {"c": 0.103, "perpendicular to c": 0.101}, "Se": {"c": 0.099, "perpendicular to c": 0.116}}}, "structure": {"cell": {"a": 4.664, "c": 32.897}, "sites": [["Sr", "2a", 0, 0, 0], ["Sr", "4e", 0, 0, 0.2], ["Sr", "4e", 0, 0, 0.4043], ["Te", "4e", 0, 0, 0.099], ["Te", "4e", 0, 0, 0.3016], ["Se", "2b", 0, 0, 0.5]], "relaxed_in": "r²SCAN+rVV10", "starting_structure": "a calculated one from the Alexandria database"}, "ground_state": {"method": "r²SCAN+rVV10", "program": "dft", "energy_above_hull_meV_per_atom": 19, "magnetic_order": "none"}, "notes_on_the_results": {"notes": ["The zone's boundary is listed only where a wave doubles the cell. The softest mode there has 45% of its kinetic energy on Sr, 41% on Te and 14% on Se, and moves the atoms mostly perpendicular to c.", "The spectrum has no gap wider than 6 cm⁻¹."]}, "run_times": {"this_property": ["r²SCAN+rVV10 single point (10 atoms, 200 k-points): 24 s on 4 vCPUs (AMD EPYC).", "r²SCAN+rVV10 single point, 34 runs: from 20 s (10 atoms, 200 k-points) to 54 s (20 atoms, 100 k-points) on 16 vCPUs (AMD EPYC), summing to 22 min.", "r²SCAN DFPT permittivity and Born charges with their ground state (10 atoms, 49 k-points, further k-points of its own for the field's response): 26 s on 16 vCPUs (AMD EPYC).", "phonopy, phonon spectrum and thermal properties from given force constants (10 atoms): 2 s on 4 vCPUs (AMD EPYC).", "phonopy, phonon density of states from given force constants (10 atoms): 1 s on 4 vCPUs (AMD EPYC).", "phonopy, phonon dispersion from given force constants (10 atoms): 1 s on 4 vCPUs (AMD EPYC).", "Together these used 6.1 vCPU-hours."]}}